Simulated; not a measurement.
{"formula": "SrMgSbF", "space_group": "P4/nmm", "property": "point defect", "of": {"defect": "F on Sb's site"}, "method": {"name": "HSE06 supercell at one k-point, with the atoms held where r²SCAN left them after a search in PBEsol, and corrected for its size", "program": "VASP 6.6.1, with our DFT code for the band gap and the permittivities, and pydefect 0.10.1 for the correction"}, "notes": ["Charges from +2 to −2 were calculated, in a supercell of 48 atoms whose images lie 10.0 Å apart. There, at one mean-value k-point, away from Γ, VASP relaxed 18 defect structures with PBEsol, and then, with r²SCAN, the best at each charge that the defect held. A relaxation stops, often at its first step in the second functional, once it is predicted to gain under 4 meV more in the first or 8 meV in the second, and that gain is counted. One that runs out of steps may have up to 50 meV left. The size correction (after Kumagai and Oba) uses a static permittivity of 14.8 to 15.7 by axis.", "Only the nearest neighbours are listed, so longer bonds may be left out.", "The remaining notes are on the crystal's structure and ground state.", "The gap in r²SCAN is typically 20 to 30% too narrow, by our tests.", "With spin–orbit coupling a gap in r²SCAN is usually too narrow, so it needn't be nearer the real one than the gap without."], "caution": "Some of these results are doubtful; see the notes after them.", "values": {"host_band_gap_eV": 1.69, "stable_charges": [2, 1, 0], "transition_levels": [{"charges": "+2/+1", "above_valence_band_eV": 0.78, "below_conduction_band_eV": 0.91}, {"charges": "+1/0", "above_valence_band_eV": 0.91, "below_conduction_band_eV": 0.77}]}, "structure": {"origin_choice": 2, "cell": {"a": 4.467, "c": 9.442}, "sites": [["Sr", "2c", 0.25, 0.25, 0.3725], ["Mg", "2a", 0.75, 0.25, 0], ["Sb", "2c", 0.25, 0.25, 0.8121], ["F", "2b", 0.75, 0.25, 0.5]], "relaxed_in": "r²SCAN", "starting_structure": "a calculated one from the Alexandria database"}, "ground_state": {"method": "r²SCAN", "program": "our DFT code", "energy_above_hull_meV_per_atom": 24, "magnetic_order": "none"}, "notes_on_the_results": {"notes": ["VASP then ran HSE06 on four of the defect's structures and on the perfect cell, with the atoms held. Those are the states that were stable in r²SCAN or might become so, and the hybrid hasn't tested any other charge. The valence-band top is the perfect cell's highest level, moved by r²SCAN's step from its k-point to the true top, and the gap of 1.7 eV is HSE06's by our DFT code. These values leave out spin–orbit coupling, which narrows the ground state's gap by 0.17 eV.", "As the Fermi level rises through the gap, the defect's charge goes from +2 to +1, then 0. (+2/+1) lies 0.78 eV above the valence-band top and 0.91 eV below the conduction-band bottom. (+1/0) lies 0.91 eV above the valence-band top and 0.77 eV below the conduction-band bottom. No negative state was found to be stable in the gap (though the crossing (0/−1) lies only 0.19 eV inside the conduction band).", "Counting from the valence-band top, the study from r²SCAN's energies, in the same gap, has (+2/+1) at 0.70 eV; (+1/0) at 0.91 eV.", "At a charge of +2, it has 4 Mg at 2.10 to 2.66 Å, where Sb had 4 Mg at 2.85 Å and 4 Sr at 3.61 Å (of which 4 Sr are now 4.42 to 4.70 Å away), and lies 1.4 Å off the site. At a charge of +1, with one unpaired electron and 78% of the atoms' spin on five Sb, two Mg and one F, it has 2 Mg at 1.99 Å and 1 Sr at 2.62 Å, where Sb had 4 Mg at 2.85 Å and 4 Sr at 3.61 Å (of which 3 Sr are now 4.14 to 5.19 Å away and 2 Mg are now 3.77 to 3.81 Å away), and lies 1.5 Å off the site. At a charge of 0, it has 2 Mg at 1.99 Å and 1 Sr at 2.47 Å, where Sb had 4 Mg at 2.85 Å and 4 Sr at 3.61 Å (of which 3 Sr are now 4.17 to 5.28 Å away and 2 Mg are now 3.85 to 3.88 Å away), and lies 1.7 Å off the site.", "The charge +1 is stable by only 0.07 eV, which is within this method's error, so it may not be stable at all."], "on_the_method": {"known_error": "This sort of defect wasn't checked systematically, but donors' levels deeper than 0.1 eV were 0.3 eV from measured ones on average, and anion vacancies' 0.5 eV."}}, "run_times": {"this_property": ["Our DFT code, HSE06 single point with band energies (8 atoms, 75 k-points, bands at 3 k-points): 37 s on 16 vCPUs (AMD EPYC).", "Our DFT code, r²SCAN single point with band energies (8 atoms, 147 k-points, bands at 4 k-points): 7 s on 4 vCPUs (AMD EPYC).", "Our DFT code, r²SCAN DFPT Γ-point phonons, permittivity and Born charges with their ground state (8 atoms, 72 k-points, 200-point k-mesh for the density and further k-points of its own for the field's response): 53 s on 16 vCPUs (AMD EPYC).", "pydefect, finite-size charge corrections, 21 runs: 2 to 3 s each on 4 vCPUs (AMD EPYC), summing to 48 s.", "Its runs, timed or not, include those on the perfect crystal, and the semilocal search for the defect's structures."]}}